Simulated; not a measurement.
{"formula": "Ba2Ag6In", "space_group": "P-3m1", "property": "orbital make-up of the electronic states", "method": {"name": "r²SCAN, with Löwdin's projections of the states", "program": "our DFT code", "known_error": "In our tests on 61 crystals, our DFT code and VASP agreed within 0.05 eV on a centre and 1 point on a share nine times in ten, but another choice of orbitals often changes a share by 10 to 60% of itself, and typically moves a centre by 0.1 eV, or by 0.3 for an early metal's d and 0.7 for a metal's p."}, "notes": ["Our DFT code projects the states on free atoms' orbitals, made orthogonal by Löwdin's method, and our own script averages over energy, so counts and shares are approximate.", "A shell's centre is the mean energy of the middle 80% of its filled states, over all its element's atoms, and its marks are the means around their 10% and 90% points. Its count includes its share of the bonds, so a formally empty shell has one too.", "Energies are from the Fermi level, and states are counted down to −12 eV, or −17 for Ba 5p, In 5s and In 5p. A shell may have gaps between its marks, so its centre is a mean and needn't be a level. Weight in a distant band can pull a mark far out, and the centre too.", "Densities of states are of both spins, and are converged to about 5%, except beside narrow peaks and in dips. Those at the Fermi level are averaged over about 0.1 eV, so beside a steep edge they take in its tail.", "The rest of the states lies in shells that aren't named, such as most elements' outer s, or in no orbital, as between the atoms. Most metals' empty p shells aren't projected on, so their neighbours' counts and shares take in part of that weight.", "The empty d shell of Ba is projected on for the shares, and not for the counts.", "The d shell of Ba is wide enough to take in part of the neighbours' states, so its weight at the Fermi level can be too high.", "These states are calculated without spin–orbit coupling, which would split Ba 5p and In 5p."], "values": {"filled_shells": {"Ba 5p": {"electrons_per_atom": 6.0, "centre_eV": -13.95, "lower_mark_eV": -14.1, "upper_mark_eV": -13.7}, "Ag 4d": {"electrons_per_atom": 9.9, "centre_eV": -4.82, "lower_mark_eV": -5.6, "upper_mark_eV": -3.9}, "In 5s": {"electrons_per_atom": 1.6, "centre_eV": -5.41, "lower_mark_eV": -6.8, "upper_mark_eV": -1.8}, "In 5p": {"electrons_per_atom": 2.9, "centre_eV": -1.84, "lower_mark_eV": -5.2, "upper_mark_eV": -0.4}}, "states_at_the_fermi_level_per_eV_per_atom": 0.42, "mean_states_per_eV_per_atom_in_ranges_from_the_fermi_level": {"−1.5 to 0 eV": 0.38, "−0.3 to 0 eV": 0.31, "0 to 0.3 eV": 0.47, "0 to 1.5 eV": 0.48}, "shares_at_the_fermi_level_percent": {"Ba 5d": 35, "In 5p": 20, "Ag 4d": 6, "In 5s": 2, "the rest": 36}, "states_at_the_fermi_level_per_eV_per_atom_of_its_element": {"Ba 5d": 0.67, "Ag 4d": 0.039, "In 5s": 0.089, "In 5p": 0.76}}, "structure": {"cell": {"a": 6.382, "c": 6.369}, "sites": [["Ba", "2d", "1/3", "2/3", 0.1514], ["Ag", "6i", 0.1807, 0.8193, 0.659], ["In", "1a", 0, 0, 0]], "relaxed_in": "r²SCAN", "starting_structure": "a calculated one from the Alexandria database"}, "ground_state": {"method": "r²SCAN", "program": "our DFT code", "energy_above_hull_meV_per_atom": 57, "magnetic_order": "none"}, "notes_on_the_results": {"notes": ["Within 1.5 eV of the Fermi level the density of states, per eV and atom and averaged over about 0.1 eV, is highest (0.67) at −1.05 eV. It stays above half of that from −1.28 to −0.88 eV. Within 1.5 eV of the Fermi level it is lowest (0.23) at −1.45 eV."]}, "run_times": {"this_property": ["Our DFT code, r²SCAN single point with density of states, 2 runs (9 atoms, 294 k-points, 1,584-point k-mesh for the density of states): 19 to 26 s each on 16 vCPUs (AMD EPYC).", "Of these, the runs added for the analysis of the shells (methods run: r²SCAN) used 5.1 vCPU-minutes.", "Of these, the runs added for the analysis of the Fermi level (methods run: r²SCAN) used 6.9 vCPU-minutes.", "A calculation may also rest on runs that weren't added for it."]}}